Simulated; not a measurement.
{"material": "amorphous Sn₄₃In₃₁Ga₁₄Zn₁₂ oxide", "family": "amorphous oxide semiconductors", "design": {"base": "Sn", "second": "In", "second_percent": 31, "third": "Ga", "third_percent": 14, "fourth": "Zn", "fourth_percent": 12}, "nominal_atomic_percent": {"Ga": 5.27, "In": 11.68, "O": 62.34, "Sn": 16.2, "Zn": 4.52}, "method": "One cell of this glass, which learned potentials quenched from the melt and DFT then relaxed. One cell's values scatter about the glass's. Springs kept the hot anions from pairing. So fast a quench leaves more disorder than a real glass has, and the composition may really crystallise or unmix. VASP then calculated the cells in r²SCAN+rVV10 at one k-point, without spin. A cell counts as relaxed if no force is over 0.15 eV/Å. A learned potential proposes how the ions follow a strain or a field, and directions in which it slides are pinned. That can leave one cell's modulus a fifth too high. The moduli are Voigt's averages, an upper bound. Neighbours are counted within 1.32 times the cation's usual distance to its three nearest anions, and their means are over the cations. The mean bond length averages each kind of bond's median. The formation energy is from the elements' crystals and molecules, whose runs had their own cutoff and k-meshes, with no correction. The electrons' responses are plain r²SCAN's. ε∞ is from our DFT code, by perturbation theory on a 3×3×3 mesh, with the cells as VASP had relaxed them. The ions' part of κ is VASP's, with Born charges from a finite field at one k-point. The spectrum is VASP's, of independent electrons on a 3×3×3 mesh, with the empty bands raised by HSE06's shift. Tauc's line is fitted where α is 30,000 to 200,000 per cm, and no gap is given where it ends well below the cells' lowest transitions. The index is at 633 nm, from our DFT code's ε∞, with that spectrum's dispersion.", "check_against_measurements": {"summary": "Against measurements on dense films and bulk glasses of oxides and oxynitrides, this method's mean error, and its root-mean-square error in a change, were: density 1% low and 5% (45 cases); Young's modulus 18% low and 21% (29 cases); index 1% high and 3% (34 cases); dielectric constant κ 3% low and 37% (76 cases); Tauc gap 13% low and 23% (31 cases, and 1 with no value). Over amorphous materials of all sorts, they were 1% high and 2% for 50 bond lengths, and 1% high and 13% for 53 coordination numbers. No formation energy or thermal conductivity was compared. Those cases had ε∞ from VASP's finite field at one k-point, so the index and κ with our DFT code's ε∞ haven't been compared with measurements.", "properties": {"density": {"bar": "met", "least_change_taken_as_resolved": "12%"}, "Young's modulus": {"bar": "missed, with an error in a change of 21% (23% among films), against a bar of 11% and 64% for predicting no change", "least_change_taken_as_resolved": "26%"}, "refractive index": {"bar": "missed, with an error in a change of 4.1% among films, against a bar of 3.5% and 19% for predicting no change", "least_change_taken_as_resolved": "7%"}, "dielectric constant κ": {"bar": "missed, with an error in a change of 37% (45% among films), against a bar of 15% and 90% for predicting no change", "least_change_taken_as_resolved": "57%"}, "mean bond length": {"bar": "missed, with an error in a change of 2.7% among films, against a bar of 2% and 22% for predicting no change", "least_change_taken_as_resolved": "4%"}, "mean coordination number": {"bar": "missed, with an error in a change of 13% (15% among films), against a bar of 10% and 69% for predicting no change", "least_change_taken_as_resolved": "17%"}}}, "atoms_in_the_cell": {"Ga": 5, "In": 11, "O": 61, "Sn": 16, "Zn": 5}, "density_g_per_cm3": 6.52, "youngs_modulus_gpa": 124.837, "mean_coordination": 5.378, "mean_bond_length_angstrom": 2.066, "formation_energy_ev_per_atom": -1.783, "static_dielectric_constant": 14.556, "refractive_index": 2.15, "bulk_modulus_gpa": 120.811, "shear_modulus_gpa": 47.01, "electronic_dielectric_constant": 4.355, "hse06_gap_between_levels_at_gamma_ev": 2.081, "failures": [], "structure_from_the_learned_potential": {"cubic_cell_side_angstrom": 10.722, "positions_angstrom": {"Ga": [[8.597, 4.829, 5.212], [3.192, 10.325, 0.096], [6.918, 6.785, 7.684], [10.54, 3.712, 7.394], [6.107, 6.489, 4.414]], "In": [[8.375, 1.484, 5.76], [1.264, 3.237, 10.476], [1.412, 1.165, 7.103], [3.089, 5.257, 4.845], [4.108, 4.675, 1.509], [7.504, 9.066, 10.062], [9.502, 1.445, 9.32], [5.826, 1.92, 0.958], [8.369, 0.475, 2.254], [3.242, 9.808, 4.977], [6.783, 9.301, 5.18]], "O": [[1.28, 10.482, 5.562], [5.075, 6.261, 0.659], [5.895, 8.438, 8.835], [8.841, 2.701, 7.473], [5.636, 5.35, 8.26], [2.041, 9.593, 3.178], [4.929, 3.04, 2.652], [4.619, 5.842, 3.647], [5.87, 2.39, 7.909], [0.529, 2.492, 8.649], [7.775, 5.18, 6.799], [6.776, 0.073, 0.793], [3.346, 8.725, 6.766], [10.444, 0.129, 7.799], [4.066, 3.797, 6.23], [8.085, 10.258, 6.516], [10.048, 6.893, 2.853], [7.698, 2.489, 2.023], [6.54, 2.257, 5.19], [0.722, 2.854, 6.035], [6.711, 10.503, 3.461], [2.571, 5.962, 6.717], [2.254, 3.711, 3.821], [10.628, 5.391, 7.944], [10.391, 5.29, 5.149], [10.475, 4.173, 2.398], [9.181, 7.709, 0.206], [2.752, 2.993, 1.123], [7.26, 5.097, 4.025], [10.247, 2.171, 0.472], [3.717, 1.151, 4.592], [9.071, 3.151, 4.672], [5.331, 10.478, 6.283], [0.396, 8.04, 9.185], [10.521, 5.016, 10.679], [6.819, 8.283, 1.175], [7.877, 5.317, 1.318], [2.513, 5.895, 1.903], [2.03, 7.094, 4.245], [4.138, 0.574, 1.698], [4.595, 0.368, 9.769], [9.373, 0.736, 4.094], [7.815, 5.746, 9.262], [4.487, 8.676, 3.615], [9.173, 10.27, 10.117], [3.969, 8.802, 0.995], [1.439, 0.019, 0.026], [3.101, 9.006, 9.266], [7.292, 7.744, 3.711], [8.058, 3.027, 9.952], [8.575, 7.893, 8.062], [9.975, 9.883, 2.031], [1.221, 7.882, 1.11], [3.44, 1.022, 7.465], [1.083, 1.513, 3.197], [9.832, 8.883, 4.846], [5.376, 3.562, 10.572], [6.207, 7.427, 6.063], [2.929, 3.473, 9.075], [3.013, 6.361, 9.193], [0.501, 7.822, 6.645]], "Sn": [[3.073, 2.005, 2.878], [9.768, 9.2, 6.956], [0.299, 10.403, 3.762], [0.099, 9.257, 0.228], [0.121, 7.153, 4.711], [8.262, 7.156, 2.046], [0.292, 3.233, 4.058], [2.055, 7.63, 7.945], [5.525, 9.611, 2.106], [3.703, 4.886, 7.959], [9.753, 6.466, 9.335], [4.837, 1.897, 6.142], [7.224, 3.846, 8.26], [2.773, 7.821, 2.44], [4.483, 9.88, 8.045], [9.073, 3.717, 1.005]], "Zn": [[6.649, 3.318, 3.581], [4.375, 2.236, 9.234], [6.477, 5.311, 10.636], [4.286, 7.483, 10.169], [0.594, 5.935, 1.587]]}}, "structure_relaxed_by_dft": {"cubic_cell_side_angstrom": 10.703, "positions_angstrom": {"Ga": [[8.595, 4.851, 5.186], [3.193, 10.312, 0.101], [6.886, 6.783, 7.678], [10.521, 3.718, 7.374], [6.081, 6.513, 4.401]], "In": [[8.35, 1.497, 5.733], [1.251, 3.166, 10.482], [1.409, 1.159, 7.094], [3.076, 5.241, 4.845], [4.088, 4.655, 1.514], [7.492, 9.041, 10.043], [9.461, 1.439, 9.287], [5.825, 1.927, 0.957], [8.371, 0.494, 2.233], [3.23, 9.756, 4.958], [6.793, 9.307, 5.173]], "O": [[1.275, 10.456, 5.549], [5.051, 6.249, 0.681], [5.871, 8.395, 8.828], [8.819, 2.704, 7.451], [5.607, 5.33, 8.232], [2.044, 9.573, 3.148], [4.918, 3.028, 2.654], [4.614, 5.799, 3.641], [5.867, 2.369, 7.896], [0.512, 2.492, 8.638], [7.751, 5.183, 6.771], [6.777, 0.079, 0.783], [3.354, 8.688, 6.748], [10.449, 0.109, 7.813], [4.029, 3.771, 6.236], [8.086, 10.261, 6.516], [10.046, 6.871, 2.852], [7.679, 2.503, 2.027], [6.52, 2.282, 5.177], [0.713, 2.832, 6.02], [6.706, 10.509, 3.453], [2.54, 5.943, 6.716], [2.258, 3.683, 3.828], [10.603, 5.407, 7.916], [10.408, 5.275, 5.141], [10.461, 4.147, 2.382], [9.167, 7.693, 0.214], [2.744, 2.968, 1.133], [7.265, 5.139, 3.989], [10.191, 2.129, 0.485], [3.727, 1.115, 4.585], [9.051, 3.163, 4.654], [5.352, 10.467, 6.293], [0.389, 8.027, 9.165], [10.493, 4.987, 10.647], [6.804, 8.266, 1.176], [7.87, 5.316, 1.315], [2.491, 5.861, 1.935], [2.056, 7.109, 4.248], [4.141, 0.564, 1.698], [4.612, 0.363, 9.75], [9.37, 0.754, 4.075], [7.789, 5.747, 9.242], [4.495, 8.632, 3.597], [9.153, 10.247, 10.089], [3.977, 8.782, 0.979], [1.435, 0.059, 0.04], [3.061, 9.018, 9.235], [7.295, 7.766, 3.709], [8.024, 3.028, 9.928], [8.549, 7.891, 8.045], [9.945, 9.835, 2.027], [1.235, 7.868, 1.082], [3.432, 1.008, 7.458], [1.089, 1.492, 3.188], [9.799, 8.862, 4.836], [5.345, 3.566, 10.558], [6.184, 7.44, 6.055], [2.899, 3.458, 9.079], [3.015, 6.358, 9.193], [0.511, 7.821, 6.629]], "Sn": [[3.076, 1.984, 2.883], [9.755, 9.185, 6.952], [0.299, 10.369, 3.749], [0.106, 9.25, 0.219], [0.145, 7.145, 4.703], [8.257, 7.147, 2.05], [0.293, 3.211, 4.042], [2.046, 7.613, 7.94], [5.525, 9.599, 2.103], [3.669, 4.869, 7.963], [9.729, 6.455, 9.326], [4.829, 1.887, 6.132], [7.2, 3.846, 8.23], [2.78, 7.796, 2.413], [4.471, 9.859, 8.027], [9.047, 3.708, 0.997]], "Zn": [[6.634, 3.357, 3.574], [4.36, 2.229, 9.213], [6.456, 5.305, 10.625], [4.319, 7.473, 10.134], [0.593, 5.908, 1.568]]}}, "run_times": ["r²SCAN response to a field in our DFT code, 4 runs (98 to 101 atoms): 27 to 33 s each on one H100."]}